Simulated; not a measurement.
{"formula": "C12H10Cl2CsN2O4", "space_group": "P-1", "property": "self-trapping of a carrier as a small polaron", "of": {"carrier": "hole"}, "method": {"name": "r²SCAN+rVV10 supercell at one k-point, searched from several distortions in PBEsol, with the carrier's self-interaction avoided by taking its energy from an orbital of the distorted, neutral cell and its forces from a run with a twentieth of it, and corrected for the cell's size", "program": "VASP 6.6.1, with our DFT code for the permittivities, and pydefect 0.10.1 for the correction", "known_error": "In 34 cases in oxides and halides, of which only three were free holes, it agreed with measurement on whether a carrier traps itself."}, "caution": "Some of these results are doubtful; see the notes after them.", "values": {"trapping_energy_eV": null}, "structure": {"cell": {"a": 5.947, "b": 10.595, "c": 12.365, "alpha": 108.86, "beta": 92.58, "gamma": 90.78}, "sites": [["Cs", "2i", 0.252, 0.4687, 0.1254], ["C", "2i", 0.2289, 0.0425, 0.9828], ["C", "2i", 0.21, 0.6124, 0.4448], ["C", "2i", 0.2315, 0.9269, 0.879], ["C", "2i", 0.2453, 0.014, 0.0899], ["C", "2i", 0.2417, 0.7995, 0.8825], ["C", "2i", 0.2551, 0.1266, 0.1902], ["C", "2i", 0.2566, 0.8848, 0.0939], ["C", "2i", 0.2579, 0.1625, 0.5456], ["C", "2i", 0.2572, 0.7701, 0.9903], ["C", "2i", 0.2702, 0.8605, 0.1998], ["C", "2i", 0.3885, 0.7226, 0.4922], ["C", "2i", 0.4221, 0.2792, 0.5841], ["O", "2i", 0.1841, 0.3475, 0.8607], ["O", "2i", 0.2158, 0.159, 0.9807], ["O", "2i", 0.275, 0.6546, -0.0076], ["O", "2i", 0.4001, 0.3721, 0.6725], ["N", "2i", 0.2614, 0.2211, 0.2703], ["N", "2i", 0.2791, 0.8421, 0.2872], ["H", "2i", 0.088, 0.6164, 0.5091], ["H", "2i", 0.1178, 0.624, 0.3703], ["H", "2i", 0.1207, 0.1752, 0.6034], ["H", "2i", 0.1917, 0.1493, 0.4585], ["H", "2i", 0.2015, 0.2588, 0.8657], ["H", "2i", 0.2504, 0.3475, 0.7899], ["H", "2i", 0.2836, 0.5138, 0.4195], ["H", "2i", 0.3147, 0.8211, 0.5125], ["H", "2i", 0.3474, 0.0718, 0.5418], ["H", "2i", 0.4664, 0.7203, 0.5736], ["Cl", "2i", 0.2265, 0.9627, 0.7536], ["Cl", "2i", 0.2422, 0.6634, 0.7618]], "relaxed_in": "r²SCAN+rVV10", "starting_structure": "a measured one from the Crystallography Open Database"}, "ground_state": {"method": "r²SCAN+rVV10", "program": "our DFT code", "energy_above_hull_meV_per_atom": 339, "magnetic_order": "none"}, "notes_on_the_results": {"notes": ["The supercell has 124 atoms, and its images lie 11.9 Å apart. In that cell, at one mean-value k-point, away from Γ, VASP relaxed four starting distortions with PBEsol, and then with r²SCAN+rVV10 the lowest that stayed localised. In r²SCAN+rVV10, at that k-point, the undistorted cell's highest filled orbital is 46% on O, 41% on C and 10% on N, counting only what lies within spheres about the atoms. The hole's level is the energy of the highest filled orbital of the distorted, neutral cell.", "The numbers below aren't settled, and the hole may not be trapped at all, since it is spread over many atoms, and bound only by the correction for the cell's size.", "The hole may trap itself, but gains only 0.08 eV over a free one at the valence-band top, which is within this method's error. Its level lies 0.36 eV above that edge, and the distortion costs 0.28 eV of that. In this small cell the hole is on the verge of spreading out, so these numbers are for the lowest-energy structure in which it stayed localised. The true polaron may be a little wider, with a slightly different energy, and its level's depth is less certain than usual.", "15% of its orbital is on one O, with 26% in all on three more O, up to 5.4 Å away. The first O's bond to C, of 1.24 Å, lengthens by 0.04 Å, and its 3 bonds to Cs, of 2.93 to 3.47 Å, lengthen by between 0.08 and 0.15 Å.", "These energies already include pydefect's correction for the cell's small size, mostly for the ions' polarisation beyond it. It lowers the hole's energy by 0.15 eV and deepens its level by 0.29 eV, but those parts depend on the supercell, and only the totals belong to the crystal. The correction uses a high-frequency permittivity of 2.9 to 4.3 by axis, and a static permittivity of 3.8 to 6.5 by axis, from our DFT code's perturbation theory with r²SCAN. That functional gives this crystal a direct gap of only 0.53 eV, so the permittivity is a rough one, from a coarse k-mesh that avoids the points of high symmetry.", "Hopping barrier: not settled, since at a hop's midpoint the carrier spreads too far for this cell to show whether it is still bound.", "The remaining notes are on the crystal's structure and ground state.", "At its size, the gap in r²SCAN+rVV10 is typically 20 to 40% too narrow, by our tests, and can be under half the real one."]}, "run_times": {"this_property": ["Our DFT code, r²SCAN single point, 2 runs (62 atoms): 10 s (16 k-points) and 26 s (60 k-points) on 16 vCPUs (AMD EPYC).", "Our DFT code, r²SCAN single point with band energies, 2 runs (62 atoms, 36 k-points): 38 s (bands at 58 k-points) and 1.7 min (bands at 112 k-points) on 16 vCPUs.", "Our DFT code, r²SCAN DFPT permittivity and Born charges with their ground state (62 atoms, 12 k-points): 6.7 min on 16 vCPUs (AMD EPYC).", "Our DFT code, r²SCAN DFPT Γ-point phonons with their ground state (62 atoms, 12 k-points): 5.0 min on 16 vCPUs (Intel Xeon).", "pydefect, finite-size charge corrections, 3 runs: 3 to 4 s each on 4 vCPUs, summing to 10 s."]}}